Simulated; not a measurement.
{"formula": "C8H7ClFNO", "space_group": "Cc", "property": "relaxed structure and formation energy", "method": {"name": "r²SCAN+rVV10", "program": "dft", "known_error": "On molecular and organic crystals with hydrogen in our tests, none with a Hubbard U, it put 14 formation energies 0.1 eV per atom below their measured enthalpies, and made volumes 5% too small, on average. Its competing phases and elements may have used any of our builds. Put on one zero, their energies agreed within 0.13 meV per atom in nine of ten, but about one magnetic run in fifty ended in another state."}, "notes": ["The hull is built from a list of measured and predicted phases of these elements, in the same method. Most of those were relaxed by a learned potential and then loosely by DFT, which in a few left the potential's cell as it was.", "The formation energy leaves out zero-point energy, which matters with so much hydrogen, and in our tests those of compounds rich in N–H bonds lay 0.06 to 0.19 eV per atom below their measured enthalpies.", "The cohesive energy is relative to free atoms, and not to free molecules.", "An organic compound can lie far above the hull and still keep, since its bonds change only over high barriers.", "The groups are judged by their atoms' distances, and leave out bonds to metals.", "A label such as C1 counts that element's sites, in the structure's order.", "The formation energy is relative to graphite, H₂ molecules, O₂ molecules, N₂ molecules, Cl₂ molecules and F₂ molecules.", "Our list of phases has no other structure of this formula, so none was compared.", "In a crystal of molecules, the gap in r²SCAN+rVV10 was typically 35 to 45% narrower than by G₀W₀ in our tests."], "values": {"formation_energy_eV_per_atom": -0.297, "energy_above_hull_meV_per_atom": 285, "cohesive_energy_eV_per_atom": 4.92, "band_gap_eV": 3.82, "gap_is_direct": false, "least_direct_gap_eV": 3.83, "density_g_per_cm3": 1.59, "volume_Å3_per_atom": 10.29, "magnetic_order": "none", "covalent_groups_of_non_metals_per_formula_unit": {"C8H7ClFNO": 1}, "dimensions_of_bonding": 0, "is_polar": true, "nearest_neighbours_Å": {"H–N": 1.03, "C–H": 1.08, "C–O": 1.23, "C–F": 1.35, "C–C": 1.38, "C–Cl": 1.77}, "neighbours": {"C1": "1 F at 1.35 Å and 2 C at 1.38 Å", "C2, C5, C7 and C8": "1 H at 1.08 Å and 2 C at 1.38 to 1.40 Å (C–C–C 118 to 121°)", "C3": "1 O at 1.23 Å, 1 N at 1.34 Å (O–C–N 125°) and 1 C at 1.52 Å", "C4": "2 H at 1.09 Å (109° apart), 1 C at 1.52 Å and 1 Cl at 1.77 Å (C–C–Cl 112°)", "C6": "2 C at 1.40 Å and 1 N at 1.40 Å", "H1, H2, H3, H4, H5 and H7": "1 C at 1.08 to 1.09 Å", "H6": "1 N at 1.03 Å, facing 1 O at 1.81 Å (N–H···O 164°)", "O": "1 C at 1.23 Å", "N": "1 H at 1.03 Å and 2 C at 1.34 and 1.40 Å (C–N–C 129°)", "Cl": "1 C at 1.77 Å", "F": "1 C at 1.35 Å"}, "lowest_mixture_of_other_formulas": [{"formula": "C", "share_of_atoms": 0.421}, {"formula": "NH4Cl", "space_group": "P-43m", "share_of_atoms": 0.316, "formation_energy_eV_per_atom": -0.706, "structure_is_from": "the Materials Project"}, {"formula": "(H3O)F", "space_group": "Pnma", "share_of_atoms": 0.263, "formation_energy_eV_per_atom": -1.363, "structure_is_from": "the Materials Project"}], "energy_above_that_mixture_meV_per_atom": 285}, "measured": ["Measured at an unlisted temperature: a = 4.741 Å, b = 20.062 Å, c = 8.986 Å and β = 99.60° (Kang et al., Acta Crystallographica E, 2008; COD 2218705). The relaxed volume is 7.2% smaller. In the measured cell, the relaxed fractional coordinates put every atom within 0.30 Å of its measured place. One C atom's nearest C in the measured crystal lies at 1.47 Å, and in the relaxed one those two lie 1.52 Å apart. One C atom's nearest N in the measured crystal lies at 1.30 Å, and in the relaxed one those two lie 1.34 Å apart. Either the calculation or the measurement may be at fault, since published coordinates are often much less sure than the cell.", "Measured: volume 11.09 Å³/atom (293 K, diffraction)."], "structure": {"cell": {"a": 4.595, "b": 20.03, "c": 8.528, "beta": 94.88}, "sites": [["C", "4a", 0, 0.0221, 0], ["C", "4a", 0.0283, 0.1215, 0.8502], ["C", "4a", 0.0849, 0.2586, 0.5021], ["C", "4a", 0.1837, 0.1987, 0.4104], ["C", "4a", 0.2252, 0.043, 0.1064], ["C", "4a", 0.2608, 0.1435, 0.9537], ["C", "4a", 0.3575, 0.1043, 0.0833], ["C", "4a", 0.3959, 0.4393, 0.3732], ["H", "4a", 0.0379, 0.3794, 0.6634], ["H", "4a", -0.0017, 0.166, 0.3781], ["H", "4a", 0.2765, 0.2148, 0.3031], ["H", "4a", 0.2177, 0.457, 0.2929], ["H", "4a", 0.2973, 0.0115, 0.2053], ["H", "4a", 0.3298, 0.2213, 0.8032], ["H", "4a", 0.4544, 0.3479, 0.2496], ["O", "4a", 0.1711, 0.2704, 0.6401], ["N", "4a", 0.3925, 0.2037, 0.9139], ["Cl", "4a", 0.4532, 0.1506, 0.5204], ["F", "4a", 0.3764, 0.4617, 0.0187]], "relaxed_in": "r²SCAN+rVV10", "before_relaxation": {"source": "a measured one from the Crystallography Open Database", "space_group": "Cc", "cell": {"a": 4.741, "b": 20.062, "c": 8.986, "beta": 99.6}, "sites": [["C", "4a", 0, 0.0313, 0], ["C", "4a", 0.0499, 0.1213, 0.847], ["C", "4a", 0.0956, 0.2576, 0.4876], ["C", "4a", 0.1874, 0.1998, 0.4078], ["C", "4a", 0.2288, 0.0507, 0.1051], ["C", "4a", 0.2831, 0.1454, 0.9482], ["C", "4a", 0.3655, 0.1099, 0.0796], ["C", "4a", 0.4087, 0.4357, 0.3669], ["H", "4a", 0.014, 0.3743, 0.6518], ["H", "4a", 0.0232, 0.1712, 0.3768], ["H", "4a", 0.2527, 0.2153, 0.3172], ["H", "4a", 0.2595, 0.4516, 0.2952], ["H", "4a", 0.2906, 0.0251, 0.1906], ["H", "4a", 0.3557, 0.2152, 0.8173], ["H", "4a", 0.4875, 0.3539, 0.2602], ["O", "4a", 0.1858, 0.2652, 0.6291], ["N", "4a", 0.4093, 0.203, 0.9095], ["Cl", "4a", 0.4623, 0.152, 0.5141], ["F", "4a", 0.3641, 0.4721, 0.0224]]}}, "notes_on_the_results": {"notes": ["DFT reaches this structure both by itself and after a learned potential has taken the relaxation's first steps. No distortion of lower symmetry was looked for, except any that an order of spins or orbitals brings, so the crystal may be unstable against one.", "Its volume ends 7% smaller than in the measured structure from which it began. The calculation leaves out thermal and zero-point expansion.", "The strongest bonds, judged by their lengths, form separate C₈H₇ONClF groups, and the shortest contact between those is H–O at 1.81 Å. Between atoms other than H it is O–N at 2.80 Å.", "No moments survive from a start with parallel spins.", "The band gap is indirect, from a point near k = (0.49, 0, 0.12) to a point near k = (0.37, 0, −0.03). At their nearest, the two edges' k-points lie 0.21 Å⁻¹ apart. The least direct gap lies at a point near k = (0.46, 0, 0). Here k is in the reciprocal axes of the conventional cell."]}, "run_times": {"relaxation_and_ground_state": ["The learned potential PET-MAD, first guess at the structure, which DFT may not use (38 atoms): 19 s on 4 vCPUs (Intel Xeon).", "r²SCAN+rVV10 single point, 2 runs (38 atoms, 36 k-points, spin-polarised): 18 to 25 s each on 16 vCPUs (Intel Xeon).", "r²SCAN+rVV10 relaxation, 5 runs (38 atoms): from 9 s (36 k-points, 2 steps) to 71 s (36 k-points, 20 steps) on 16 vCPUs, summing to 2.8 min.", "r²SCAN+rVV10 single point with band energies, 3 runs (38 atoms, 36 k-points): from 18 s (bands at 31 k-points) to 35 s (bands at 81 k-points) on 16 vCPUs (Intel Xeon), summing to 74 s.", "Together these used 77 vCPU-minutes."]}}